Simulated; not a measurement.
{"formula": "Mg3CrN3", "space_group": "P6_3/mmc", "property": "altermagnetism and spin splitting", "method": {"name": "r²SCAN", "program": "dft", "known_error": "Its classing of a given order agreed with a second analysis for all 137 antiferromagnets in our tests, so it is as sure as the calculated order and structure."}, "notes": ["These values belong to the calculated collinear order, which may well not be the real one, and another order would have others.", "In the calculated order, spins are parallel out to 4.35 Å, and opposed in 1/3 of the Cr–Cr pairs at 4.51 Å. The real crystal's pattern can be another.", "The remaining notes are on the crystal's structure and ground state.", "r²SCAN can choose the wrong magnetic order, or give one to a crystal that really has none."], "caution": "The crystal's structure or ground state is in some doubt; see the notes after the results.", "values": {"is_altermagnet": false, "largest_spin_moment_within_a_sphere_μB": 0.77}, "structure": {"cell": {"a": 6.851, "c": 4.348}, "sites": [["Mg", "6h", 0.8283, 0.6566, 0.25], ["Cr", "2c", "1/3", "2/3", 0.25], ["N", "6h", 0.184, 0.368, 0.25]], "relaxed_in": "r²SCAN", "starting_structure": "a calculated one from the Alexandria database"}, "ground_state": {"method": "r²SCAN", "program": "dft", "energy_above_hull_meV_per_atom": 129, "magnetic_order": "antiferromagnetic"}, "notes_on_the_results": {"notes": ["It isn't an altermagnet, since a translation takes one spin's atoms to the other's, which makes the two spins' bands the same at every k-point. None of the orders that were searched is one.", "The remaining notes are on the crystal's structure and ground state.", "Another structure of this formula, one built by analogy with a form of Ca₃CrN₃, in space group Cmcm, lies 41 meV per atom below the crystal.", "In its magnetic order, a distortion strains the crystal by up to 1.1% and shifts atoms by up to 0.05 Å, which is averaged out in the structure that is given.", "Without a U, the gap in r²SCAN of a compound with moments on an open d shell can be several times too narrow."]}}